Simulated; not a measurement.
{"formula": "BaMo2O3(PO4)(P2O7)", "space_group": "Cc", "property": "electric field gradients and quadrupole couplings", "method": {"name": "r²SCAN+U (U = 2.7 eV on Mo)", "program": "dft", "known_error": "In our tests on 74 crystals, none a known magnet or with a U, 83 quadrupole couplings lay typically 10% from the measured ones, but small ones can be far off, and in four salts with nearly degenerate d orbitals Fe's Mössbauer splittings were mostly 1.6 to 3 times too large."}, "notes": ["The gradients are for atoms at rest. Vzz is the tensor's principal value of largest size. A coupling is the size of eQVzz/h, for the isotope's tabulated quadrupole moment Q (Stone, IAEA, INDC(NDS)-0833, 2021). A site's number counts its element's sites in the structure's order.", "The gradients are those of the magnetic state, whose order, uneven filling of the orbitals or slight distortion can give a site a gradient or an asymmetry that the structure's symmetry forbids. Where it makes a site's atoms differ, the largest is given. An NQR line leaves out the hyperfine field of that order, which would split it.", "The remaining notes are on the crystal's structure and ground state.", "The gap in r²SCAN+U may be too narrow, but a U on Mo or W can also open a gap in a crystal that is really a metal.", "r²SCAN+U can choose the wrong magnetic order, or give one to a crystal that really has none.", "A U can give moments to a compound with one d electron that really has none, as it does the metal SrVO₃, and VO₂, whose ions really pair."], "caution": "Some of these results are doubtful; see the notes after them.", "values": {"sites": {"Ba": {"Vzz_1e21_V_per_m2": -8.19, "asymmetry": 0.41, "isotope": "137Ba", "quadrupole_coupling_size_MHz": 46.8, "highest_NQR_line_MHz": 24.0}, "Mo1": {"Vzz_1e21_V_per_m2": 13.0, "asymmetry": 0.59, "isotope": "95Mo", "quadrupole_coupling_size_MHz": 6.91, "highest_NQR_line_MHz": 1.96}, "Mo2": {"Vzz_1e21_V_per_m2": -4.35, "asymmetry": 0.86, "isotope": "95Mo", "quadrupole_coupling_size_MHz": 2.31, "highest_NQR_line_MHz": 0.626}, "P1": {"Vzz_1e21_V_per_m2": 1.02, "asymmetry": 0.69}, "P2": {"Vzz_1e21_V_per_m2": 5.37, "asymmetry": 0.73}, "P3": {"Vzz_1e21_V_per_m2": 4.87, "asymmetry": 0.86}, "O1": {"Vzz_1e21_V_per_m2": 10.4, "asymmetry": 0.35, "Vzz_axis": "towards a neighbouring P", "isotope": "17O", "quadrupole_coupling_size_MHz": 6.41, "highest_NQR_line_MHz": 1.88}, "O2": {"Vzz_1e21_V_per_m2": 4.86, "asymmetry": 0.95, "Vzz_axis": "at 90° to its shortest bond (to Mo)", "isotope": "17O", "quadrupole_coupling_size_MHz": 3.01, "highest_NQR_line_MHz": 0.801}, "O3": {"Vzz_1e21_V_per_m2": 10.3, "asymmetry": 0.28, "Vzz_axis": "towards a neighbouring P", "isotope": "17O", "quadrupole_coupling_size_MHz": 6.35, "highest_NQR_line_MHz": 1.88}, "O4": {"Vzz_1e21_V_per_m2": 8.39, "asymmetry": 0.1, "Vzz_axis": "towards a neighbouring P", "isotope": "17O", "quadrupole_coupling_size_MHz": 5.19, "highest_NQR_line_MHz": 1.55}, "O5": {"Vzz_1e21_V_per_m2": 14.2, "asymmetry": 0.17, "Vzz_axis": "at 17° to its shortest bond (to P)", "isotope": "17O", "quadrupole_coupling_size_MHz": 8.8, "highest_NQR_line_MHz": 2.62}, "O6": {"Vzz_1e21_V_per_m2": 9.65, "asymmetry": 0.11, "Vzz_axis": "towards a neighbouring P", "isotope": "17O", "quadrupole_coupling_size_MHz": 5.98, "highest_NQR_line_MHz": 1.79}, "O7": {"Vzz_1e21_V_per_m2": -4.78, "asymmetry": 0.29, "Vzz_axis": "at 80° to its shortest bond (to Mo)", "isotope": "17O", "quadrupole_coupling_size_MHz": 2.96, "highest_NQR_line_MHz": 0.873}, "O8": {"Vzz_1e21_V_per_m2": 9.84, "asymmetry": 0.36, "Vzz_axis": "at 13° to its shortest bond (to P)", "isotope": "17O", "quadrupole_coupling_size_MHz": 6.09, "highest_NQR_line_MHz": 1.78}, "O9": {"Vzz_1e21_V_per_m2": 10.0, "asymmetry": 0.33, "Vzz_axis": "at 14° to its shortest bond (to P)", "isotope": "17O", "quadrupole_coupling_size_MHz": 6.2, "highest_NQR_line_MHz": 1.82}, "O10": {"Vzz_1e21_V_per_m2": 9.11, "asymmetry": 0.09, "Vzz_axis": "towards a neighbouring P", "isotope": "17O", "quadrupole_coupling_size_MHz": 5.64, "highest_NQR_line_MHz": 1.69}, "O11": {"Vzz_1e21_V_per_m2": -4.34, "asymmetry": 0.34, "Vzz_axis": "towards a neighbouring Mo", "isotope": "17O", "quadrupole_coupling_size_MHz": 2.69, "highest_NQR_line_MHz": 0.788}, "O12": {"Vzz_1e21_V_per_m2": 7.89, "asymmetry": 0.14, "Vzz_axis": "towards a neighbouring P", "isotope": "17O", "quadrupole_coupling_size_MHz": 4.88, "highest_NQR_line_MHz": 1.46}, "O13": {"Vzz_1e21_V_per_m2": 10.0, "asymmetry": 0.42, "Vzz_axis": "towards a neighbouring P", "isotope": "17O", "quadrupole_coupling_size_MHz": 6.21, "highest_NQR_line_MHz": 1.81}, "O14": {"Vzz_1e21_V_per_m2": 10.9, "asymmetry": 0.06, "Vzz_axis": "towards a neighbouring P", "isotope": "17O", "quadrupole_coupling_size_MHz": 6.75, "highest_NQR_line_MHz": 2.02}}}, "structure": {"cell": {"a": 13.123, "b": 9.698, "c": 8.673, "beta": 99.54}, "sites": [["Ba", "4a", -0.0013, 0.0434, -0.0025], ["Mo", "4a", 0.1529, 0.3326, 0.3436], ["Mo", "4a", 0.348, 0.1506, 0.1687], ["P", "4a", 0.0087, 0.4313, 0.0031], ["P", "4a", 0.2207, 0.1146, 0.8079], ["P", "4a", 0.2842, 0.3926, 0.6966], ["O", "4a", 0.0552, 0.3327, 0.1376], ["O", "4a", 0.0812, 0.2284, 0.439], ["O", "4a", 0.0913, 0.4945, 0.9192], ["O", "4a", 0.1135, 0.0629, 0.7481], ["O", "4a", 0.2225, 0.2758, 0.7703], ["O", "4a", 0.2284, 0.4773, 0.2275], ["O", "4a", 0.2327, 0.2062, 0.2717], ["O", "4a", 0.2352, 0.1093, 0.9882], ["O", "4a", 0.2699, 0.3644, 0.5184], ["O", "4a", 0.3095, 0.0498, 0.7436], ["O", "4a", 0.3829, 0.3087, 0.1152], ["O", "4a", 0.3976, 0.394, 0.7585], ["O", "4a", 0.4402, 0.1632, 0.3872], ["O", "4a", 0.4511, 0.046, 0.0705]], "relaxed_in": "r²SCAN+U (U = 2.7 eV on Mo)", "starting_structure": "a calculated one from the Materials Project"}, "ground_state": {"method": "r²SCAN+U", "program": "dft", "energy_above_hull_meV_per_atom": 0, "magnetic_order": "ferromagnetic", "kind_of_order_is_decided_in_this_method": false}, "notes_on_the_results": {"notes": ["By Löwdin's projections, O1's p orbital along the axis of Vzz holds 1.53 electrons, and the two across it 1.76 each on average; O14's p orbital along the axis of Vzz holds 1.53 electrons, and the two across it 1.78 each on average; O5's p orbital along the axis of Vzz holds 1.48 electrons, and the two across it 1.82 each on average. These counts move charge from anions to cations, so they compare only between sites with like neighbours, and to about 0.03 electron. In our tests such counts followed large changes of a gradient, but not always those of about 10%.", "Where the asymmetry is near 1, Vzz's sign and axis say little.", "The remaining notes are on the crystal's structure and ground state.", "The magnetic order is undecided, since the lowest states are too close to rank with confidence.", "The gap depends on the order: in r²SCAN+U and on the same k-points, another state, with opposed spins and no net moment, has a gap that is 0.20 eV wider.", "The electrons with a U may settle in several states, and this is the lowest that a search found in this cell."]}, "run_times": {"this_property": ["r²SCAN+U single point with electric field gradients (40 atoms, 96 k-points, spin-polarised): 1.9 min on 16 vCPUs (AMD EPYC).", "r²SCAN+U single point (40 atoms, 96 k-points, spin-polarised): 2.5 min on 16 vCPUs (AMD EPYC).", "Together these used 70 vCPU-minutes."]}}